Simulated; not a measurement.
{"material": "amorphous SiO₂/largely crystalline HfO₂ with an oxide layer of 50% Al and 50% Po", "family": "dipole layers between amorphous silica and largely crystalline hafnia", "design": {"dopant": "Al", "codopant": "Po", "share": 50}, "added_cations_1e14_per_cm2": {"Al": 3.63, "Po": 3.63}, "method": "Learned potentials made this structure. NEP89 quenched the two films, and PET-MAD relaxed them, and then, with every mass set to 25 u, melted the middle of the stack at 5000 K, held it at 3200 K for 4.5 ps, cooled it to 1400 K in 9 ps and then to 100 K, and relaxed it. r²SCAN at 500 eV (PAW, Γ point, dipole correction) then relaxed it for up to 12 steps, towards 0.12 eV/Å. Atoms tagged 0 stayed where the potentials put them, and those tagged 2 moved as one body. The undoped stacks' and crystalline oxides' values were calculated beforehand in the DFT code, with the same PAW files. A threshold shift is the vacuum step of a blank, which is the same stack with a layer of HfO₂, less this stack's.", "check_against_measurements": "This method missed its check: for six elements, differences between mean shifts were 0.32 V off, where 0.25 was allowed and predicting no change gives 0.44. That supports a large change's direction, and not its size. The other quantities are unchecked. Measured with Al alone, in other stacks: +40 mV for each 10¹⁴/cm² (Suarez-Segovia et al., IEEE Electron Device Letters), and +0.12 V for 0.56 nm of its oxide (Zheng et al., IEEE Transactions on Electron Devices, 2022). No measured shift was compared for Po.", "limits": "There is no silicon channel, gate metal or fixed charge, and the layer was put at the interface by hand. The potentials have no explicit long-range electrostatics. PET-MAD's energies favour large dipoles more than r²SCAN's do, so it probably exaggerates differences between layers. The slab's free faces can set its gap. The melt's height is fixed by an assumed volume for each oxide, which the added thickness mostly repeats.", "note": "This is one small glass. Its step scatters from glass to glass by 0.6 to 1.2 V, depending on the layer, so only the mean of many is a prediction. A state's shares are as the DFT code divides it among the atoms, and another division would give other shares.", "zero_of_the_shifts": "The blank only adds HfO₂ to HfO₂, which should shift nothing, yet its vacuum step lies 0.26 ± 0.05 V from that of the stack with no layer, for an unknown cause. So the zero of these shifts is unsure by about that much, and those from the blank were mostly more negative than the measured ones.", "threshold_shift_of_all_cells_V": {"mean": -0.625, "standard_error": 0.078, "cells": 123, "mean_from_the_stack_with_no_layer": -0.358}, "r2SCAN": {"vacuum_step_hafnia_less_silica_eV": -0.163, "slab_gap_eV": 3.128, "highest_filled_state_shares": {"O": 0.95, "Si": 0.0, "Hf": 0.05, "Po": 0.0, "Al": 0.0}, "lowest_empty_state_shares": {"O": 0.5, "Si": 0.03, "Hf": 0.01, "Po": 0.46, "Al": 0.01}, "threshold_shift_V": -1.666, "largest_force_left_eV_per_angstrom": 0.347, "dopants": {"Al": {"effective_coordination_number": 4.29, "oxygen_bond_angstrom": 1.807, "share_of_its_oxygens_on_Si": 0.33, "share_of_its_oxygens_on_Hf": 0.47}, "Po": {"effective_coordination_number": 3.16, "oxygen_bond_angstrom": 2.03, "share_of_its_oxygens_on_Si": 0.46, "share_of_its_oxygens_on_Hf": 0.23}}, "Si_O_Si_bridges": 42, "oxygens_on_one_Si": 12, "O_O_bonds": 0}, "structure_from_the_learned_potentials": {"cell_angstrom": [10.5, 10.5, 29.0], "elements": "O O Si O O Si O O O O Si Si O Si O O Si Si Si O Si O O O Si Si O O O O Si Si O O O O Si O O O O O Si O Si Si O Si O O O O Si O O O O O O O O Si O Si Si Si O O Si O O O O O Hf O O O O O O Hf Hf Hf Hf O Hf Hf O O O O O O O Hf O Hf O O O O O O Hf O Hf Hf O O Hf O Hf O O O O O Hf Hf Hf O O Hf O O O Hf O O O Hf Hf O O Hf O O O O Hf Hf O O O O O O Po Al O Po O Al Al O O Po O O O O Po O Al O", "tags": "1001110011011110011100101001010001101000000101000011000101100111111101012112212121111221111122222121122112221122212211111111222211122122121122221111111111111111111111", "positions_angstrom": [[1.953, 0.19, 12.276], [4.109, 6.675, 7.407], [1.584, 4.051, 7.93], [9.029, 7.602, 12.078], [7.05, 4.342, 10.92], [1.742, 5.519, 10.769], [2.352, 7.379, 5.654], [8.678, 5.124, 7.548], [1.753, 1.219, 9.667], [8.896, 3.222, 9.618], [1.629, 8.667, 6.375], [7.857, 2.961, 10.815], [0.365, 7.432, 13.817], [1.627, 8.306, 9.572], [6.79, 6.031, 19.88], [1.655, 8.47, 8.001], [7.398, 9.168, 8.463], [2.287, 8.889, 16.109], [8.974, 7.915, 10.447], [6.646, 7.248, 14.252], [3.836, 0.393, 6.232], [2.869, 3.189, 7.462], [0.126, 5.85, 16.258], [0.127, 3.354, 7.766], [2.459, 3.83, 13.008], [7.943, 5.652, 6.184], [7.91, 9.407, 5.363], [0.045, 8.306, 10.059], [6.96, 10.434, 7.543], [2.258, 6.961, 10.214], [5.672, 6.67, 7.827], [6.789, 10.482, 5.922], [5.194, 10.15, 5.682], [2.804, 9.422, 9.862], [6.337, 9.169, 16.496], [5.534, 3.272, 6.589], [10.017, 6.434, 12.819], [0.074, 8.82, 5.887], [6.182, 8.06, 8.523], [6.534, 6.389, 6.496], [7.602, 4.289, 5.311], [2.514, 9.981, 5.98], [3.943, 3.288, 6.233], [3.899, 1.124, 10.631], [9.007, 8.393, 6.089], [5.378, 3.092, 14.193], [3.984, 0.674, 7.838], [2.973, 6.073, 6.401], [8.116, 2.613, 7.214], [3.692, 1.853, 5.478], [0.631, 8.965, 16.18], [1.685, 4.47, 9.538], [9.042, 3.619, 8.062], [3.614, 4.779, 5.579], [7.008, 1.477, 5.278], [5.939, 6.602, 11.321], [8.846, 6.849, 5.536], [2.794, 5.07, 11.948], [8.401, 2.43, 12.288], [8.65, 8.45, 7.688], [5.913, 5.393, 8.795], [3.198, 0.444, 9.287], [4.475, 8.499, 12.839], [2.354, 1.365, 11.231], [7.108, 1.349, 12.336], [6.776, 5.754, 10.218], [0.328, 5.78, 11.548], [6.817, 1.672, 10.728], [7.038, 2.917, 6.048], [8.041, 9.202, 9.974], [1.665, 5.462, 7.152], [7.528, 10.307, 12.644], [0.448, 6.011, 23.716], [10.231, 3.034, 15.975], [2.818, 4.397, 19.611], [8.088, 7.752, 21.707], [5.368, 0.756, 21.902], [8.388, 0.312, 15.337], [8.132, 2.5, 23.661], [4.011, 9.606, 20.034], [0.442, 2.511, 23.721], [5.131, 9.634, 18.168], [2.61, 7.76, 19.476], [0.242, 5.731, 18.527], [10.249, 2.545, 17.854], [0.441, 9.513, 23.722], [6.84, 4.251, 23.288], [7.928, 7.778, 19.421], [6.608, 2.453, 19.702], [9.211, 2.439, 19.996], [4.598, 7.729, 18.471], [6.601, 4.207, 17.97], [8.088, 4.249, 21.703], [8.132, 9.497, 23.667], [5.367, 4.256, 21.898], [1.59, 7.762, 23.293], [0.117, 0.759, 21.905], [2.744, 0.687, 19.574], [2.838, 7.768, 21.706], [3.565, 2.535, 20.096], [8.745, 8.831, 17.764], [8.088, 0.748, 21.709], [5.367, 7.76, 21.9], [9.234, 4.306, 18.171], [5.474, 2.533, 17.748], [0.115, 7.761, 21.906], [4.252, 2.507, 22.188], [6.838, 7.752, 23.291], [5.944, 1.83, 13.327], [9.089, 0.778, 17.941], [1.588, 0.761, 23.296], [8.137, 5.996, 23.662], [9.503, 2.506, 22.19], [6.652, 0.778, 17.766], [5.691, 2.505, 23.716], [2.883, 9.513, 23.666], [6.146, 4.462, 13.784], [1.522, 9.502, 19.919], [7.835, 4.226, 19.593], [0.052, 9.661, 18.486], [5.456, 5.905, 18.341], [2.618, 7.416, 15.418], [6.693, 9.44, 19.54], [7.804, 0.837, 19.63], [2.839, 4.259, 21.702], [2.888, 6.011, 23.657], [2.886, 2.514, 23.664], [9.505, 6.005, 22.189], [9.262, 9.555, 20.089], [8.699, 8.042, 15.277], [4.126, 5.895, 20.06], [9.501, 9.508, 22.193], [6.837, 0.751, 23.293], [4.141, 0.959, 18.1], [5.695, 6.005, 23.712], [4.255, 6.008, 22.184], [9.29, 6.134, 19.954], [0.117, 4.256, 21.904], [1.527, 5.975, 20.112], [0.624, 7.719, 18.468], [1.593, 4.259, 23.291], [4.251, 9.509, 22.191], [5.69, 9.504, 23.719], [2.838, 0.765, 21.709], [4.066, 4.149, 17.907], [2.878, 9.217, 17.551], [1.113, 1.022, 18.371], [2.469, 6.115, 17.937], [5.244, 6.321, 13.256], [7.841, 10.201, 16.911], [7.148, 6.894, 17.578], [3.106, 5.435, 16.162], [2.748, 9.882, 14.884], [10.389, 7.446, 15.562], [10.393, 4.475, 15.015], [1.914, 2.704, 11.978], [5.414, 2.72, 15.762], [9.026, 9.649, 13.894], [4.993, 6.124, 16.214], [9.409, 5.308, 13.776], [3.805, 3.342, 13.749], [1.206, 3.824, 18.528], [2.57, 8.873, 13.09], [1.429, 4.314, 14.121], [6.959, 7.599, 15.958], [8.184, 6.575, 9.898]]}, "structure_after_r2SCAN": {"cell_angstrom": [10.5, 10.5, 29.0], "elements": "O O Si O O Si O O O O Si Si O Si O O Si Si Si O Si O O O Si Si O O O O Si Si O O O O Si O O O O O Si O Si Si O Si O O O O Si O O O O O O O O Si O Si Si Si O O Si O O O O O Hf O O O O O O Hf Hf Hf Hf O Hf Hf O O O O O O O Hf O Hf O O O O O O Hf O Hf Hf O O Hf O Hf O O O O O Hf Hf Hf O O Hf O O O Hf O O O Hf Hf O O Hf O O O O Hf Hf O O O O O O Po Al O Po O Al Al O O Po O O O O Po O Al O", "tags": "1001110011011110011100101001010001101000000101000011000101100111111101012112212121111221111122222121122112221122212211111111222211122122121122221111111111111111111111", "positions_angstrom": [[1.894, 0.335, 12.192], [4.109, 6.675, 7.407], [1.584, 4.051, 7.93], [9.03, 7.742, 11.99], [7.134, 4.415, 10.896], [1.756, 5.612, 10.689], [2.352, 7.379, 5.654], [8.678, 5.124, 7.548], [1.796, 1.364, 9.616], [8.924, 3.206, 9.609], [1.629, 8.667, 6.375], [7.888, 3.012, 10.819], [0.561, 7.614, 13.482], [1.608, 8.389, 9.562], [6.848, 6.536, 19.534], [1.655, 8.47, 8.001], [7.398, 9.168, 8.463], [2.377, 9.366, 15.82], [8.97, 7.993, 10.386], [6.928, 7.458, 14.12], [3.836, 0.393, 6.232], [2.869, 3.189, 7.462], [0.245, 6.2, 15.987], [0.127, 3.354, 7.766], [2.538, 4.036, 12.926], [7.943, 5.652, 6.184], [7.91, 9.407, 5.363], [0.036, 8.427, 10.016], [6.96, 10.434, 7.543], [2.271, 7.05, 10.15], [5.672, 6.67, 7.827], [6.789, 10.482, 5.922], [5.194, 10.15, 5.682], [2.767, 9.517, 9.856], [6.532, 9.656, 16.128], [5.534, 3.272, 6.589], [10.068, 6.624, 12.652], [0.074, 8.82, 5.887], [6.182, 8.06, 8.523], [6.534, 6.389, 6.496], [7.602, 4.289, 5.311], [2.514, 9.981, 5.98], [3.943, 3.288, 6.233], [3.916, 1.184, 10.622], [9.007, 8.393, 6.089], [5.461, 3.325, 14.126], [3.984, 0.674, 7.838], [2.973, 6.073, 6.401], [8.116, 2.613, 7.214], [3.692, 1.853, 5.478], [0.735, 9.559, 15.723], [1.717, 4.504, 9.514], [9.042, 3.619, 8.062], [3.614, 4.779, 5.579], [7.008, 1.477, 5.278], [6.016, 6.684, 11.28], [8.846, 6.849, 5.536], [2.845, 5.241, 11.849], [8.456, 2.484, 12.28], [8.65, 8.45, 7.688], [5.913, 5.393, 8.795], [3.205, 0.519, 9.284], [4.714, 8.767, 12.668], [2.372, 1.511, 11.188], [7.133, 1.434, 12.361], [6.819, 5.813, 10.191], [0.31, 5.865, 11.388], [6.822, 1.749, 10.756], [7.038, 2.917, 6.048], [8.031, 9.28, 9.951], [1.665, 5.462, 7.152], [7.61, 10.416, 12.69], [0.562, 6.493, 23.374], [10.272, 3.346, 15.758], [2.896, 4.902, 19.312], [8.202, 8.235, 21.365], [5.481, 1.239, 21.56], [8.655, 0.792, 15.072], [8.246, 2.983, 23.319], [4.111, 10.026, 19.675], [0.556, 2.994, 23.379], [5.255, 10.07, 17.811], [2.715, 8.223, 19.144], [0.316, 6.203, 18.225], [10.335, 2.99, 17.651], [0.554, 9.996, 23.38], [6.954, 4.734, 22.947], [8.025, 8.248, 19.105], [6.713, 2.912, 19.458], [9.312, 2.91, 19.663], [4.661, 8.187, 17.998], [6.626, 4.654, 17.713], [8.202, 4.732, 21.361], [8.246, 9.98, 23.325], [5.481, 4.739, 21.557], [1.704, 8.245, 22.951], [0.231, 1.241, 21.563], [2.84, 1.106, 19.256], [2.952, 8.25, 21.364], [3.802, 3.012, 19.66], [8.814, 9.307, 17.4], [8.202, 1.231, 21.367], [5.481, 8.242, 21.559], [9.309, 4.783, 17.87], [5.466, 2.955, 17.697], [0.229, 8.244, 21.564], [4.366, 2.99, 21.846], [6.952, 8.235, 22.95], [5.972, 1.995, 13.32], [9.184, 1.236, 17.654], [1.702, 1.244, 22.954], [8.251, 6.479, 23.32], [9.617, 2.988, 21.848], [6.737, 1.257, 17.5], [5.805, 2.987, 23.374], [2.997, 9.996, 23.324], [6.271, 4.646, 13.652], [1.598, 9.934, 19.592], [7.908, 4.727, 19.276], [0.147, 10.12, 18.14], [5.559, 6.391, 17.953], [2.407, 7.794, 15.267], [6.778, 9.884, 19.208], [7.909, 1.282, 19.33], [2.952, 4.742, 21.361], [3.002, 6.494, 23.315], [3.0, 2.997, 23.322], [9.619, 6.488, 21.848], [9.356, 10.021, 19.74], [9.028, 8.461, 14.925], [4.223, 6.399, 19.693], [9.615, 9.991, 21.851], [6.951, 1.234, 22.951], [4.198, 1.322, 17.753], [5.808, 6.488, 23.371], [4.369, 6.491, 21.842], [9.366, 6.628, 19.625], [0.231, 4.739, 21.563], [1.593, 6.476, 19.813], [0.695, 8.18, 18.011], [1.707, 4.742, 22.949], [4.365, 9.991, 21.849], [5.804, 9.987, 23.377], [2.952, 1.248, 21.367], [4.097, 4.618, 17.568], [2.886, 9.678, 17.287], [1.213, 1.484, 18.092], [2.538, 6.539, 17.666], [5.46, 6.54, 13.274], [7.952, 10.747, 16.601], [7.264, 7.327, 17.237], [3.081, 5.706, 15.951], [3.106, 10.173, 14.614], [10.798, 7.808, 15.253], [10.428, 4.786, 14.843], [2.011, 2.858, 11.951], [5.454, 3.046, 15.691], [9.337, 10.102, 13.714], [4.904, 6.463, 15.775], [9.425, 5.54, 13.62], [3.889, 3.64, 13.697], [1.304, 4.298, 18.229], [2.824, 9.083, 12.888], [1.484, 4.566, 13.989], [7.356, 8.141, 15.69], [8.221, 6.637, 9.823]]}, "run_times": ["melt and quench of 2 cells with the learned potential PET-MAD, 64 runs (166 atoms): 2,505 to 5,119 s each on 4 vCPUs (AMD EPYC, Intel Xeon).", "r²SCAN relaxation, 127 runs (166 atoms): 404 to 3,787 s each on 16 vCPUs (AMD EPYC, Intel Xeon).", "HSE06 single point, 4 runs (166 atoms): 652 to 1,815 s each on 16 vCPUs (AMD EPYC, Intel Xeon)."]}